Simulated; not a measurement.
{"formula": "La5SbS4", "space_group": "I4/mmm", "property": "optical response and colour of a metal", "method": {"name": "r²SCAN+rVV10", "program": "dft", "known_error": "In our tests on 21 metals, its reflectance near 633 nm missed the measured one by 4 percentage points in the median, but by 19 to 28 in copper, TiN and AuAl₂, and in an earlier test by 38 in VN."}, "notes": ["The spectrum is that of independent particles, without local fields or spin–orbit coupling. The free electrons' damping isn't calculated, but taken as 0.1 eV. The transitions between bands are smeared by 0.1 eV, and their lifetimes, which would smooth peaks and dips, are left out.", "A reflectance is a flat surface's at normal incidence, and the colour is that of its mirror reflection in daylight. They and ε are means over polarisations. The film is free-standing and has that mean ε, and the sunlight is AM1.5G. The sphere is far smaller than the wavelength, and a value for a range is a mean over photon energy. The dip is the lowest clear local minimum from 390 to 750 nm, and its place is only rough.", "r²SCAN+rVV10 misplaces the f levels of La, so the transitions from or to them are unreliable.", "The lowest plasmon is taken as the first energy at which ε₁ rises through zero with an ε₂ under 2, or under 5 if that zero is sharp. The strongest peak of energy loss can lie far higher. Over 8 eV ε₁ often grazes zero, so the plasmon can be many eV wide, and another zero could have counted. Its energy hasn't been tested against measurement."], "values": {"unscreened_plasma_energy_of_free_electrons_eV": 4.44, "least_unscreened_plasma_energy_over_polarisations_eV": 4.12, "polarisation_of_plasmon_and_onset": "across c", "lowest_plasmon_eV": 11.59, "interband_onset_eV": null, "reflectance_percent": {"450 nm": 23, "550 nm": 21, "633 nm": 20, "650 nm": 23}, "permittivity_at_633_nm": {"ε1": 0.75, "ε2": 3.1}, "dip_in_reflectance": {"wavelength_nm": 600, "reflectance_percent": 18}, "interband_ε2": {"0.5 eV": 29, "0.75 eV": 8.1, "1 eV": 4.3, "1.25 eV": 2.8, "1.5 eV": 2.5, "2 eV": 2.9, "3 eV": 3.6, "5 eV": 5.4}, "colour_CIELAB": {"L*": 53, "a*": -3, "b*": -3, "C*": 4}, "sunlight_absorbed_by_an_opaque_piece_percent": 50, "daylight_through_a_10_nm_film_percent": 66, "width_of_hyperbolic_range_eV": 0.0, "absorption_of_a_small_sphere_in_water_um2_per_um3": {"400 to 700 nm": 23, "700 to 1350 nm": 24}, "mean_interband_ε2_from_800_to_2500_nm": 6.8}, "structure": {"cell": {"a": 4.265, "c": 30.014}, "sites": [["La", "2a", 0, 0, 0], ["La", "4e", 0, 0, 0.2012], ["La", "4e", 0, 0, 0.3946], ["Sb", "2b", 0, 0, 0.5], ["S", "4e", 0, 0, 0.1024], ["S", "4e", 0, 0, 0.2981]], "relaxed_in": "r²SCAN+rVV10", "starting_structure": "a guess, made by putting other elements into a known structure and scaling its cell"}, "ground_state": {"method": "r²SCAN+rVV10", "program": "dft", "energy_above_hull_meV_per_atom": 68, "magnetic_order": "none"}, "notes_on_the_results": {"notes": ["The free electrons' plasma energy is 4.44 eV (4.6 across c and 4.1 along c). The plasmon is given for light polarised across c, where the crystal conducts best. That polarisation's ε₁ first rises through zero at 1.84 eV, but with an ε₂ of 3.2 that is too damped to count as a plasmon. With such a loss a zero counts only if its width is under a fifth of its energy, and this one's width is 0.68 eV. The lowest zero that is sharp, or has little loss, is the plasmon at 11.59 eV.", "Up to 8 eV, the mean ε₂ of the transitions between bands has local peaks of 4.7 at 2.5 eV and 8.6 at 5.7 eV. For light polarised across c, the ε₂ of the transitions between bands is already over 1 at 0.3 eV, the lowest energy that is looked at, so no onset is given. A clear window, in which it stays under 1 just above the plasmon, is looked for only where the plasmon lies under 5 eV.", "At 633 nm, depending on the polarisation, it reflects 19% across c and 22% along c, a contrast of 3 points.", "Between 0.5 and 5 eV, a small sphere of it in water absorbs with its most prominent peak at 1.60 eV, where its cross-section for each volume is 54 μm² per μm³ and ε is −3.9 + 2.6i for the polarisation that absorbs most. The sphere's plasmon needs ε₁ near −3.5 and a small ε₂.", "From 6.46 eV to 6.79 eV, ε₁ is negative for one polarisation and positive for another, and that is the widest of several such stretches. But to count as hyperbolic it has to be larger in size than ε₂ in both, and no such range is 0.05 eV wide. Within that stretch it comes nearest at 6.64 eV, where ε is −0.36 + 6.8i across c and 2.0 + 7.2i along c."]}, "run_times": {"this_property": ["r²SCAN+rVV10 single point with independent-particle optics (10 atoms, 200 k-points, 184 bands, k·p interpolation between the k-points): 73 s on 4 vCPUs (AMD EPYC)."]}}